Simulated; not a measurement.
{"formula": "Y2Mg3Pt4", "space_group": "P2_1/c", "property": "electric field gradients and quadrupole couplings", "method": {"name": "r²SCAN", "program": "dft", "known_error": "These runs use's own PAW data, which differ from the ground state's."}, "notes": ["The gradients are for atoms at rest. Vzz is the tensor's principal value of largest size. A coupling is the size of eQVzz/h, for the isotope's tabulated quadrupole moment Q (Stone, IAEA, INDC(NDS)-0833, 2021). A site's number counts its element's sites in the structure's order.", "Spin–orbit coupling is left out, which can move the gradients at and beside Pt. In our tests it moved some heavy elements' by next to nothing, and Bi's in Bi₂Se₃ by over half."], "caution": "Some of these results are doubtful; see the notes after them.", "values": {"sites": {"Y": {"Vzz_1e21_V_per_m2": 1.82, "asymmetry": 0.59}, "Mg1": {"Vzz_1e21_V_per_m2": 0.77, "asymmetry": 0.29, "isotope": "25Mg", "quadrupole_coupling_size_MHz": 3.7, "highest_NQR_line_MHz": 1.09}, "Mg2": {"Vzz_1e21_V_per_m2": 1.12, "asymmetry": 0.34, "isotope": "25Mg", "quadrupole_coupling_size_MHz": 5.41, "highest_NQR_line_MHz": 1.59}, "Pt1": {"Vzz_1e21_V_per_m2": -17.5, "asymmetry": 0.92, "Vzz_axis": "towards a neighbouring Pt"}, "Pt2": {"Vzz_1e21_V_per_m2": -20.5, "asymmetry": 0.79, "Vzz_axis": "at 34° to its shortest bond (to Mg)"}}}, "structure": {"cell": {"a": 7.252, "b": 7.247, "c": 7.108, "beta": 110.08}, "sites": [["Y", "4e", 0.3098, 0.1745, 0.4441], ["Mg", "2a", 0, 0, 0], ["Mg", "4e", 0.2444, 0.6702, 0.254], ["Pt", "4e", 0.0129, 0.1362, 0.6356], ["Pt", "4e", 0.4246, 0.538, 0.6544]], "relaxed_in": "r²SCAN", "starting_structure": "a calculated one from the Alexandria database"}, "ground_state": {"method": "r²SCAN", "program": "dft", "energy_above_hull_meV_per_atom": 26, "magnetic_order": "none"}, "notes_on_the_results": {"notes": ["By Löwdin's projections in the DFT code, Pt1's d orbitals hold 9.34 electrons, and dxy + dx²−y² − (dxz + dyz)/2 − dz² is +0.03, with z along the axis of Vzz; Pt2's d orbitals hold 9.28 electrons, and dxy + dx²−y² − (dxz + dyz)/2 − dz² is +0.03, with z along the axis of Vzz. These counts move charge from anions to cations, so they compare only between sites with like neighbours, and to about 0.03 electron. A positive imbalance makes Vzz more positive, but uneven p orbitals, which aren't counted, often outweigh it.", "The gradient at Pt1 and Pt2 is what is left of large parts that cancel.", "At Y, Mg1 and Mg2, a coarser mesh of k-points may change the gradient by up to a quarter, or by 0.04 × 10²¹ V/m² where it is small.", "We haven't compared a gradient at Pt1 and Pt2 with measurement, so the known error doesn't cover it.", "Where the asymmetry is near 1, Vzz's sign and axis say little."]}, "run_times": {"this_property": ["r²SCAN single point with electric field gradients (18 atoms, 560 k-points): 28 s on 16 vCPUs (AMD EPYC).", "r²SCAN single point with electric field gradients on a coarser k-mesh as a check (18 atoms, 280 k-points): 1.7 min on 4 vCPUs (Intel Xeon).", "r²SCAN single point (18 atoms, 280 k-points): 23 s on 16 vCPUs (AMD EPYC).", "Together these used 20 vCPU-minutes."]}}